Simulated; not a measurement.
{"formula": "CaCoRuAs2", "space_group": "I-4m2", "property": "Bader charges", "method": {"name": "r²SCAN, with Bader's analysis of the density", "program": "our DFT code", "known_error": "In our tests on over 100 crystals, our DFT code's and VASP's mean charges of an element differed by 0.01 e in the median, and by about 0.3 e at most, in perchlorates, where our DFT code's match a calculation with all the electrons."}, "notes": ["A Bader charge is not an oxidation state: in a salt it's usually smaller, and in an alloy it also counts how the atoms share the space.", "Our own script averages the atoms' charges, and gives any maximum of the density on a bond between two like atoms of a non-metal or metalloid to those atoms.", "Electrons between the atoms, as in an electride, count as an atom's unless the density has a maximum there.", "The remaining notes are on the crystal's structure and ground state.", "r²SCAN puts the magnetic metals Cr, Fe and Co too low in energy beside many of their compounds, so one that has been made can seem unstable, most of all where that element is among its competing phases."], "values": {"mean_charges_e": {"Ca": 1.45, "Co": 0.06, "Ru": -0.29, "As": -0.61}, "mean_basin_volumes_Å3": {"Ca": 13.9, "Co": 13.0, "Ru": 18.0, "As": 21.7}}, "structure": {"cell": {"a": 3.951, "c": 11.321}, "sites": [["Ca", "2a", 0, 0, 0], ["Co", "2c", 0, 0.5, 0.25], ["Ru", "2d", 0, 0.5, 0.75], ["As", "4e", 0, 0, 0.3646]], "relaxed_in": "r²SCAN", "starting_structure": "a calculated one, made by putting other elements into a structure from the Materials Project or the Crystallography Open Database and relaxing it with the learned potential PET-OMat"}, "ground_state": {"method": "r²SCAN", "program": "our DFT code", "energy_above_hull_meV_per_atom": 52, "magnetic_order": "none"}, "run_times": {"this_property": ["Our DFT code, r²SCAN single point with Bader charges (5 atoms, 972 k-points): 28 s on 4 vCPUs (AMD EPYC)."]}}